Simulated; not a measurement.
{"formula": "Ba2LaOsO6", "space_group": "C2/m", "property": "effective masses", "method": {"name": "r²SCAN without spin–orbit coupling or phonons, as the bare bands' conductivity masses, averaged over each edge's carriers at 300 K", "program": "The DFT code and BoltzTraP2 26.3.1", "known_error": "We have no test on magnets, whose masses depend strongly on the functional."}, "notes": ["A carrier's mass is the harmonic mean over directions.", "The distance to the next band is the least at one k-point, among the states within 0.1 eV of the edge.", "The masses are averaged over magnetic domains.", "Spin–orbit coupling on its heavy atoms can change the masses markedly.", "The moments are held in their order, which a real crystal may have lost at 300 K. Another order, even of nearly the same energy, can halve or double a heavy mass.", "The remaining notes are on the crystal's structure and ground state.", "The magnetic orders were compared without spin–orbit coupling, which is strong on Os, and can change which is lowest.", "r²SCAN can choose the wrong magnetic order, or give one to a crystal that really has none."], "caution": "Some of these results are doubtful; see the notes after them.", "structure": {"cell": {"a": 10.483, "b": 6.042, "c": 6.113, "beta": 125.23}, "sites": [["Ba", "4i", 0.248, 0, 0.7446], ["La", "2a", 0, 0, 0], ["Os", "2d", 0, 0.5, 0.5], ["O", "4i", 0.2735, 0, 0.2207], ["O", "8j", 0.0282, 0.2705, 0.303]], "relaxed_in": "r²SCAN", "starting_structure": "a calculated one, made by putting other elements into a structure from the Materials Project or the Crystallography Open Database and relaxing it with the learned potential PET-OMat"}, "values": {"electron_mass_mₑ": 0.94, "electron_masses_by_direction_mₑ": {"normal to the bc plane": 0.63, "along c": 1.2, "along b": 1.2}, "electron_density_of_states_mass_mₑ": 1.7, "effective_density_of_conduction_states_at_300_K_per_cm3": 5.6e+19, "distance_to_the_next_conduction_band_of_its_spin_eV": 0.49, "hole_mass_mₑ": 2.6, "hole_masses_by_direction_mₑ": {"at 2° from the normal to the bc plane": 1.7, "at 2° from c": 3.5, "along b": 3.6}, "hole_density_of_states_mass_mₑ": 3.8, "effective_density_of_valence_states_at_300_K_per_cm3": 1.9e+20, "distance_to_the_next_valence_band_of_its_spin_eV": 0.24}, "ground_state": {"method": "r²SCAN", "program": "dft", "energy_above_hull_meV_per_atom": 0, "magnetic_order": "antiferromagnetic"}, "notes_on_the_results": {"notes": ["The gap of these bands, 0.95 eV, is well under HSE06's, 2.11, so their edges may be other states than the real ones, or have other shapes.", "The magnetic cell is twice as large as the crystal's primitive cell. That folds the bands, so the next band can be the same one, brought from another wavevector.", "The remaining notes are on the crystal's structure and ground state.", "Without a U, the gap in r²SCAN of a compound with moments on an open d shell can be several times too narrow."]}, "run_times": {"this_property": ["r²SCAN single point with band energies, 5 runs (20 atoms, 108 k-points, spin-polarised): from 40 s (bands at 91 k-points) to 92 s (bands at 320 k-points) on 16 vCPUs (Intel Xeon), summing to 5.2 min.", "BoltzTraP2, band interpolation and Boltzmann transport (20 atoms, 8 bands, 618 irreducible k-points): 11 s on 4 vCPUs (AMD EPYC).", "Together these used 83 vCPU-minutes."]}}